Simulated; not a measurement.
{"formula": "Y4C7", "space_group": "P2_1/c", "property": "band gap", "method": {"name": "HSE06, without phonons or spin–orbit coupling, but for the values that name the coupling", "program": "dft"}, "notes": ["The change that spin–orbit coupling makes to the gap is from HSE06 made self-consistent with it.", "Coordinates of k are in the reciprocal axes of the conventional cell."], "caution": "The crystal's structure or ground state is in some doubt; see the notes after the results.", "values": {"band_gap_eV": 0.31, "gap_type": "indirect", "valence_top_at": "Γ", "conduction_bottom_at": "zone-boundary point k = (0.5, 0, 0)", "least_direct_gap_eV": 0.67, "least_direct_gap_at": "zone-boundary point k = (0.5, 0, 0)", "band_gap_with_spin_orbit_eV": 0.31, "least_direct_gap_with_spin_orbit_eV": 0.67}, "structure": {"cell": {"a": 3.713, "b": 13.709, "c": 6.472, "beta": 104.62}, "sites": [["Y", "4e", 0.0544, 0.1632, 0.1604], ["Y", "4e", 0.3676, 0.0553, 0.7397], ["C", "2a", 0, 0, 0], ["C", "4e", 0.2665, 0.6048, 0.0495], ["C", "4e", 0.3803, 0.6964, 0.0472], ["C", "4e", 0.4676, 0.2162, 0.9239]], "relaxed_in": "r²SCAN", "starting_structure": "a calculated one from the Materials Project"}, "ground_state": {"method": "r²SCAN", "program": "dft", "energy_above_hull_meV_per_atom": 0, "band_gap_eV": 0.0, "magnetic_order": "none"}, "notes_on_the_results": {"notes": ["The remaining notes are on the crystal's structure and ground state.", "The ground state's bands, in r²SCAN, touch or overlap only slightly, and that functional can close a real gap."], "on_the_method": {"known_error": "In our tests on 27 semiconductors to which it gave under 1 eV, HSE06 missed the measured gap by 0.2 eV on average."}}, "run_times": {"this_property": ["HSE06 single point with band energies, 6 runs (22 atoms): from 49 s (12 k-points, bands at 5 k-points) to 3.2 min (56 k-points, bands at 5 k-points) on 16 vCPUs, summing to 12 min.", "r²SCAN+SOC single point with band energies (22 atoms, 100 k-points, with a search for the band edges): 7.1 min on 16 vCPUs (AMD EPYC).", "HSE06+SOC single point with band energies, 2 runs (22 atoms, 30 k-points): 9.8 min (bands at 1 k-point) and 13 min (bands at 5 k-points) on 32 vCPUs.", "Together these used 17 vCPU-hours."]}}